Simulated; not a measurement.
{"formula": "RbCuPuTe3", "space_group": "Cmcm", "property": "electric field gradients and quadrupole couplings", "method": {"name": "r²SCAN+rVV10", "program": "dft", "known_error": "In our tests on 74 crystals, none a known magnet or with a U, 83 quadrupole couplings lay typically 10% from the measured ones, but small ones can be far off, and in four salts with nearly degenerate d orbitals Fe's Mössbauer splittings were mostly 1.6 to 3 times too large."}, "notes": ["The gradients are for atoms at rest. Vzz is the tensor's principal value of largest size. A coupling is the size of eQVzz/h, for the isotope's tabulated quadrupole moment Q (Stone, IAEA, INDC(NDS)-0833, 2021). A site's number counts its element's sites in the structure's order.", "Spin–orbit coupling is left out, which can move the gradients at and beside Pu and Te. In our tests it moved some heavy elements' by next to nothing, and Bi's in Bi₂Se₃ by over half.", "The gradients are those of the magnetic state, whose order, uneven filling of the orbitals or slight distortion can give a site a gradient or an asymmetry that the structure's symmetry forbids. Where it makes a site's atoms differ, the largest is given. An NQR line leaves out the hyperfine field of that order, which would split it.", "The remaining notes are on the crystal's structure and ground state.", "A partly filled 5f shell has several states in r²SCAN, and a calculation can end in one that is up to 0.1 eV per atom above the lowest, with another gap and another ranking of the magnetic orders.", "The ground state's band edges weren't searched for again with spin–orbit coupling, so its gap with that may be too wide. The ground state's two gaps alone don't show whether spin–orbit coupling has inverted the bands.", "r²SCAN+rVV10 can choose the wrong magnetic order, or give one to a crystal that really has none."], "caution": "Some of these results are doubtful; see the notes after them.", "values": {"sites": {"Rb": {"Vzz_1e21_V_per_m2": -0.89, "asymmetry": 0.33, "isotope": "87Rb", "quadrupole_coupling_size_MHz": 2.89, "highest_NQR_line_MHz": 1.47}, "Cu": {"Vzz_1e21_V_per_m2": -0.098, "asymmetry": 0.89, "Vzz_axis": "along a", "isotope": "63Cu", "quadrupole_coupling_size_MHz": 0.523, "highest_NQR_line_MHz": 0.294}, "Pu": {"Vzz_1e21_V_per_m2": null}, "Te1": {"Vzz_1e21_V_per_m2": 16.1, "asymmetry": 0.56}, "Te2": {"Vzz_1e21_V_per_m2": 13.0, "asymmetry": 0.18}}}, "structure": {"cell": {"a": 4.383, "b": 15.784, "c": 11.393}, "sites": [["Rb", "4c", 0, 0.2549, 0.25], ["Cu", "4c", 0, 0.5338, 0.25], ["Pu", "4a", 0, 0, 0], ["Te", "4c", 0, 0.9369, 0.25], ["Te", "8f", 0, 0.3729, 0.5619]], "relaxed_in": "r²SCAN+rVV10", "starting_structure": "a calculated one from the Open Quantum Materials Database"}, "ground_state": {"method": "r²SCAN+rVV10", "program": "dft", "energy_above_hull_meV_per_atom": 0, "magnetic_order": "antiferromagnetic"}, "notes_on_the_results": {"notes": ["In 10²¹ V/m², Vzz comes out as −11.7 (asymmetry 0.76) at Pu. That isn't given as a value, since the f shell may be partly filled, and this calculation can't be relied on for which of its orbitals are filled.", "By Löwdin's projections, Cu's d orbitals hold 9.76 electrons, and dxy + dx²−y² − (dxz + dyz)/2 − dz² is −0.02, with z along the axis of Vzz. These counts move charge from anions to cations, so they compare only between sites with like neighbours, and to about 0.03 electron. A positive imbalance makes Vzz more positive, but uneven p orbitals, which aren't counted, often outweigh it.", "Where the asymmetry is near 1, Vzz's sign and axis say little.", "The remaining notes are on the crystal's structure and ground state.", "The ground state's moments on plutonium are the spins alone, without the orbital moments that spin–orbit coupling brings. The real moments on plutonium, and their order, may be quite different, or they may vanish.", "In r²SCAN+rVV10, a gap as narrow as this crystal's is often half the real one, or less."]}, "run_times": {"this_property": ["r²SCAN+rVV10 single point with electric field gradients (24 atoms, 60 k-points, spin-polarised): 13 min on 32 vCPUs (Intel Xeon).", "r²SCAN+rVV10 single point (24 atoms, 60 k-points, spin-polarised): 10 min on 32 vCPUs (Intel Xeon).", "Together these used 12 vCPU-hours."]}}